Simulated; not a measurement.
{"formula": "BaCuSeF", "space_group": "P4/nmm", "property": "the gap in a hybrid made for molecules, with unscreened exchange at long range", "method": {"name": "a long-range corrected hybrid, starting from the crystal as relaxed in r²SCAN", "program": "dft", "settings": {"hybrid": "CAM-B3LYP"}, "run_in": "CAM-B3LYP", "as_run": ["The DFT code calculated the crystal as relaxed in r²SCAN, with no atom moved, in CAM-B3LYP, which has 19% exact exchange at short range and 65% at long range, with parameters fitted to molecules."], "in_general": "CAM-B3LYP (Yanai et al., 2004) and LC-ωPBE (Vydrov and Scuseria, 2006) lack a crystal's screening. Spin–orbit coupling and zero-point motion are left out. Allowing for those, in our tests CAM-B3LYP's gaps were 1 to 3 eV too wide in semiconductors and main-group oxides, and LC-ωPBE's 4 to 5, reaching 5 and 7 with partly filled d shells. CAM-B3LYP was within about 1 eV in alkali halides and alkaline-earth fluorides. The DFT code gives the levels and the moments. Our own scripts find the band edges, taking levels between the k-mesh's points from a like hybrid of shorter range."}, "notes": ["The DFT code calculated the crystal as relaxed in r²SCAN, with no atom moved, in CAM-B3LYP, which has 19% exact exchange at short range and 65% at long range, with parameters fitted to molecules."], "values": {"band_gap_by_CAM-B3LYP_in_eV": 5.33}, "structure": {"origin_choice": 2, "cell": {"a": 4.221, "c": 9.17}, "sites": [["Ba", "2c", 0.25, 0.25, 0.3288], ["Cu", "2a", 0.75, 0.25, 0], ["Se", "2c", 0.25, 0.25, 0.8483], ["F", "2b", 0.75, 0.25, 0.5]], "relaxed_in": "r²SCAN", "starting_structure": "a calculated one from the Materials Project"}, "notes_on_the_results": {"notes": ["Band gap (CAM-B3LYP): 5.33 eV, direct, at Γ. r²SCAN's own gap is 1.73 eV, and direct."]}, "run_times": {"this_calculation": ["CAM-B3LYP single point (8 atoms, 64 k-points): 70 s on 16 vCPUs (Intel Xeon)."]}}